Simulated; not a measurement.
{"material": "amorphous SiO₂/largely crystalline HfO₂ with an oxide layer of 75% Nd and 25% Sr", "family": "dipole layers between amorphous silica and largely crystalline hafnia", "design": {"dopant": "Nd", "codopant": "Sr", "share": 25}, "added_cations_1e14_per_cm2": {"Nd": 5.44, "Sr": 1.81}, "method": "Learned potentials made this structure. NEP89 quenched the two films, and PET-MAD relaxed them, and then, with every mass set to 25 u, melted the middle of the stack at 5000 K, held it at 3200 K for 4.5 ps, cooled it to 1400 K in 9 ps and then to 100 K, and relaxed it. r²SCAN in our DFT code at 500 eV (PAW, Γ point, dipole correction) then relaxed it for up to 12 steps, towards 0.12 eV/Å. Atoms tagged 0 stayed where the potentials put them, and those tagged 2 moved as one body. The undoped stacks' and crystalline oxides' values were calculated beforehand in our DFT code, with the same PAW files. A threshold shift is the vacuum step of a blank, which is the same stack with a layer of HfO₂, less this stack's. The learned potential is poor for open 4f shells, so it melted La in place of Nd, and only the DFT relaxation tells the two apart. There Nd is trivalent, with its 4f electrons held in the core, so their levels are left out of the gap.", "check_against_measurements": "This method missed its check: for six elements, differences between mean shifts were 0.32 V off, where 0.25 was allowed and predicting no change gives 0.44. That supports a large change's direction, and not its size. The other quantities are unchecked. No measured shift was compared for Nd. Measured with Sr alone, in other stacks: the most negative of five caps of unknown dose (Kirsch et al., Applied Physics Letters, 2008), whose shifts were 0.25 to 0.6 V in size (Sivasubramani et al., VLSI Symposium 2007).", "limits": "There is no silicon channel, gate metal or fixed charge, and the layer was put at the interface by hand. The potentials have no explicit long-range electrostatics. PET-MAD's energies favour large dipoles more than r²SCAN's do, so it probably exaggerates differences between layers. The slab's free faces can set its gap. The melt's height is fixed by an assumed volume for each oxide, which the added thickness mostly repeats.", "note": "This is one small glass. Its step scatters from glass to glass by 0.6 to 1.2 V, depending on the layer, so only the mean of many is a prediction. A state's shares are as our DFT code divides it among the atoms, and another division would give other shares.", "caution": "Some of these results are doubtful; see the notes after them.", "zero_of_the_shifts": "The blank only adds HfO₂ to HfO₂, which should shift nothing, yet its vacuum step lies 0.26 ± 0.05 V from that of the stack with no layer, for an unknown cause. So the zero of these shifts is unsure by about that much, and those from the blank were mostly more negative than the measured ones.", "threshold_shift_of_all_cells_V": {"mean": -0.916, "standard_error": 0.079, "cells": 127, "mean_from_the_stack_with_no_layer": -0.652}, "r2SCAN": {"vacuum_step_hafnia_less_silica_eV": 0.607, "slab_gap_eV": 3.347, "highest_filled_state_shares": {"O": 0.95, "Si": 0.0, "Hf": 0.04, "Sr": 0.0, "Nd": 0.01}, "lowest_empty_state_shares": {"O": 0.69, "Si": 0.25, "Hf": 0.0, "Sr": 0.0, "Nd": 0.05}, "threshold_shift_V": -2.021, "largest_force_left_eV_per_angstrom": 0.117, "dopants": {"Nd": {"effective_coordination_number": 5.25, "oxygen_bond_angstrom": 2.375, "share_of_its_oxygens_on_Si": 0.57, "share_of_its_oxygens_on_Hf": 0.48}, "Sr": {"effective_coordination_number": 5.97, "oxygen_bond_angstrom": 2.618, "share_of_its_oxygens_on_Si": 0.15, "share_of_its_oxygens_on_Hf": 0.77}}, "Si_O_Si_bridges": 42, "oxygens_on_one_Si": 12, "O_O_bonds": 0}, "structure_from_the_learned_potentials": {"cell_angstrom": [10.5, 10.5, 29.0], "elements": "O O O O O Si Si O Si Si Si O Si Si O O O Si O Si Si O O Si Si Si O O O O O Si O O O O O O O O Si O O O Si O O O O O O O O Si O O O Si Si O Si Si Si O Si O Si O O O O O Hf O O O Hf O Hf O O O O O O O Hf O O O Hf Hf O O O O Hf O O O O O O Hf Hf O Hf O Hf O O Hf O O Hf Hf O O Hf O Hf O Hf O Hf O Hf O O Hf O Hf O O Hf O O O O O O O Hf Hf Sr O Nd O Nd O O Nd O O O Nd O O O O Sr Nd Nd", "tags": "1010110000001111001011010011000100110011101000010101110010110100101101102112222212121122122122212121111111122221112221122112111222121212212112111111111111111111111", "positions_angstrom": [[8.934, 7.674, 10.218], [6.463, 9.793, 5.106], [8.442, 5.845, 12.111], [7.145, 3.904, 5.487], [6.862, 7.852, 11.996], [9.485, 0.648, 8.921], [5.062, 9.721, 5.944], [4.737, 3.018, 6.03], [2.286, 0.317, 6.023], [1.471, 7.931, 7.292], [6.609, 5.971, 8.379], [3.157, 4.156, 7.76], [3.357, 3.994, 13.774], [8.557, 4.257, 11.767], [1.358, 8.032, 8.872], [2.152, 4.641, 12.9], [5.326, 6.929, 8.004], [5.747, 4.28, 6.221], [7.796, 7.134, 17.679], [3.699, 2.698, 7.219], [10.028, 8.69, 10.885], [4.921, 2.372, 11.122], [3.79, 0.089, 5.387], [2.138, 7.388, 10.122], [8.681, 3.822, 6.054], [6.807, 9.943, 8.373], [10.14, 9.973, 9.838], [4.888, 9.622, 12.151], [4.597, 8.189, 5.834], [6.177, 4.528, 7.772], [0.676, 4.201, 8.398], [3.933, 1.917, 9.953], [8.748, 3.639, 7.674], [8.982, 10.395, 5.167], [9.412, 3.46, 12.853], [6.852, 6.088, 9.964], [1.889, 9.407, 6.735], [8.011, 6.479, 7.658], [9.966, 2.066, 9.568], [7.842, 0.553, 9.013], [2.18, 4.337, 9.048], [4.516, 2.015, 8.438], [6.246, 1.927, 13.458], [9.978, 0.842, 7.383], [9.97, 1.032, 5.767], [5.452, 10.163, 7.483], [8.366, 7.775, 5.344], [2.584, 2.985, 10.008], [2.732, 6.909, 7.04], [0.983, 7.837, 11.232], [0.962, 0.732, 5.159], [3.729, 5.698, 17.866], [3.608, 0.326, 10.156], [10.44, 0.534, 14.615], [9.45, 2.54, 5.407], [2.49, 1.681, 6.897], [3.56, 8.139, 10.391], [7.912, 9.303, 5.685], [4.518, 9.501, 10.603], [5.984, 9.449, 9.751], [9.066, 6.73, 6.398], [7.751, 6.912, 11.073], [4.341, 6.862, 6.695], [4.889, 5.607, 5.79], [5.756, 3.029, 12.385], [9.337, 5.275, 5.717], [9.755, 3.576, 8.944], [7.063, 3.649, 11.637], [0.046, 7.358, 6.729], [2.325, 5.758, 9.863], [9.259, 4.341, 10.265], [7.828, 9.237, 7.318], [9.644, 9.475, 22.354], [5.227, 6.584, 15.763], [4.25, 0.763, 18.12], [0.257, 0.725, 22.075], [6.976, 7.724, 23.445], [5.824, 2.475, 23.884], [4.385, 2.473, 22.365], [3.016, 9.466, 23.827], [1.89, 9.039, 19.411], [0.572, 5.975, 23.89], [9.922, 2.625, 20.198], [5.825, 5.978, 23.884], [10.375, 4.471, 17.772], [5.582, 3.972, 18.439], [6.977, 4.225, 23.45], [3.015, 5.969, 23.838], [4.281, 9.433, 20.198], [0.258, 4.223, 22.078], [9.642, 2.475, 22.357], [3.523, 7.553, 19.166], [2.979, 0.723, 21.879], [5.505, 4.223, 22.069], [3.016, 2.465, 23.843], [0.362, 9.581, 15.342], [9.643, 5.975, 22.353], [6.338, 1.791, 16.562], [0.573, 2.472, 23.894], [8.777, 0.434, 14.585], [7.314, 0.687, 19.123], [1.993, 0.76, 16.551], [10.466, 7.62, 17.881], [5.848, 1.878, 18.455], [1.158, 9.591, 17.356], [7.78, 4.868, 16.448], [0.338, 7.686, 19.799], [5.506, 7.721, 22.059], [4.388, 5.971, 22.364], [2.982, 7.711, 21.879], [8.264, 2.478, 23.822], [0.378, 4.412, 19.679], [6.313, 9.336, 14.569], [4.38, 5.991, 20.308], [1.725, 7.72, 23.464], [1.723, 4.22, 23.47], [8.232, 4.225, 21.865], [0.124, 2.061, 15.313], [9.458, 6.122, 16.807], [8.232, 0.729, 21.865], [6.973, 0.725, 23.448], [9.422, 2.039, 17.628], [3.068, 0.511, 19.721], [8.264, 9.475, 23.815], [3.782, 4.325, 19.424], [2.023, 3.42, 18.797], [9.342, 0.803, 19.308], [2.98, 4.212, 21.886], [0.574, 9.472, 23.892], [4.389, 9.471, 22.356], [9.607, 9.386, 20.237], [1.725, 0.721, 23.466], [0.888, 6.146, 15.768], [0.26, 7.725, 22.07], [2.888, 6.36, 16.048], [5.825, 9.475, 23.878], [8.264, 5.979, 23.817], [9.714, 6.006, 20.212], [8.234, 7.723, 21.863], [9.067, 7.322, 15.208], [1.763, 6.161, 19.687], [5.503, 0.725, 22.063], [0.847, 2.306, 17.301], [6.081, 5.955, 17.391], [4.317, 0.92, 15.281], [4.257, 2.335, 20.144], [1.107, 2.634, 12.369], [2.714, 8.115, 17.233], [8.16, 2.739, 15.518], [2.897, 7.48, 14.351], [9.499, 9.051, 12.344], [7.267, 10.209, 12.708], [0.67, 0.612, 13.198], [3.109, 2.383, 13.712], [4.872, 4.25, 13.054], [0.508, 7.536, 13.904], [5.406, 7.59, 18.45], [9.682, 10.046, 17.694], [1.127, 0.853, 18.864], [3.388, 4.527, 15.289], [6.957, 8.646, 19.907], [5.123, 7.524, 13.642], [8.087, 9.117, 16.208]]}, "structure_after_r2SCAN": {"cell_angstrom": [10.5, 10.5, 29.0], "elements": "O O O O O Si Si O Si Si Si O Si Si O O O Si O Si Si O O Si Si Si O O O O O Si O O O O O O O O Si O O O Si O O O O O O O O Si O O O Si Si O Si Si Si O Si O Si O O O O O Hf O O O Hf O Hf O O O O O O O Hf O O O Hf Hf O O O O Hf O O O O O O Hf Hf O Hf O Hf O O Hf O O Hf Hf O O Hf O Hf O Hf O Hf O Hf O O Hf O Hf O O Hf O O O O O O O Hf Hf Sr O Nd O Nd O O Nd O O O Nd O O O O Sr Nd Nd", "tags": "1010110000001111001011010011000100110011101000010101110010110100101101102112222212121122122122212121111111122221112221122112111222121212212112111111111111111111111", "positions_angstrom": [[8.937, 7.666, 10.068], [6.463, 9.793, 5.106], [8.521, 5.918, 12.048], [7.145, 3.904, 5.487], [6.834, 7.875, 11.843], [9.482, 0.656, 8.914], [5.062, 9.721, 5.944], [4.737, 3.018, 6.03], [2.286, 0.317, 6.023], [1.471, 7.931, 7.292], [6.609, 5.971, 8.379], [3.157, 4.156, 7.76], [3.33, 3.821, 13.559], [8.546, 4.322, 11.731], [1.387, 8.053, 8.862], [2.176, 4.565, 12.702], [5.326, 6.929, 8.004], [5.747, 4.28, 6.221], [7.894, 7.06, 17.332], [3.699, 2.698, 7.219], [10.01, 8.673, 10.787], [5.001, 2.346, 10.993], [3.79, 0.089, 5.387], [2.154, 7.384, 10.106], [8.681, 3.822, 6.054], [6.807, 9.943, 8.373], [10.151, 9.957, 9.761], [4.87, 9.679, 12.122], [4.597, 8.189, 5.834], [6.177, 4.528, 7.772], [0.676, 4.201, 8.398], [3.91, 1.901, 9.938], [8.748, 3.639, 7.674], [8.982, 10.395, 5.167], [9.327, 3.488, 12.841], [6.873, 6.059, 9.946], [1.889, 9.407, 6.735], [8.011, 6.479, 7.658], [9.958, 2.07, 9.567], [7.839, 0.564, 8.996], [2.183, 4.328, 9.049], [4.516, 2.015, 8.438], [6.416, 1.863, 13.204], [9.978, 0.842, 7.383], [9.97, 1.032, 5.767], [5.452, 10.163, 7.483], [8.366, 7.775, 5.344], [2.566, 2.97, 9.99], [2.732, 6.909, 7.04], [0.952, 7.811, 11.169], [0.962, 0.732, 5.159], [3.865, 5.643, 17.429], [3.571, 0.315, 10.108], [10.5, 0.398, 14.143], [9.45, 2.54, 5.407], [2.49, 1.681, 6.897], [3.571, 8.139, 10.38], [7.912, 9.303, 5.685], [4.5, 9.526, 10.586], [5.973, 9.471, 9.737], [9.066, 6.73, 6.398], [7.787, 6.939, 10.997], [4.341, 6.862, 6.695], [4.889, 5.607, 5.79], [5.818, 3.008, 12.246], [9.337, 5.275, 5.717], [9.763, 3.581, 8.94], [7.05, 3.779, 11.516], [0.046, 7.358, 6.729], [2.342, 5.763, 9.829], [9.32, 4.358, 10.265], [7.828, 9.237, 7.318], [9.81, 9.458, 21.843], [5.258, 6.304, 15.298], [4.42, 0.734, 17.633], [0.423, 0.708, 21.564], [7.142, 7.707, 22.934], [5.99, 2.457, 23.373], [4.551, 2.456, 21.854], [3.182, 9.449, 23.316], [2.058, 9.02, 18.896], [0.738, 5.958, 23.379], [10.073, 2.589, 19.695], [5.991, 5.961, 23.373], [10.493, 4.429, 17.314], [5.723, 3.948, 18.013], [7.142, 4.208, 22.939], [3.181, 5.952, 23.327], [4.444, 9.411, 19.694], [0.424, 4.206, 21.567], [9.808, 2.458, 21.846], [3.671, 7.522, 18.661], [3.145, 0.706, 21.368], [5.671, 4.206, 21.557], [3.182, 2.448, 23.332], [0.574, 9.506, 14.848], [9.809, 5.958, 21.842], [6.482, 1.819, 16.148], [0.739, 2.455, 23.383], [8.847, 0.313, 14.313], [7.495, 0.614, 18.578], [2.166, 0.7, 16.072], [10.587, 7.609, 17.42], [6.005, 1.852, 18.022], [1.288, 9.539, 16.885], [7.876, 4.818, 16.032], [0.509, 7.648, 19.323], [5.672, 7.704, 21.548], [4.553, 5.954, 21.853], [3.148, 7.694, 21.368], [8.429, 2.461, 23.311], [0.524, 4.368, 19.192], [6.315, 9.298, 14.452], [4.58, 5.993, 19.802], [1.89, 7.703, 22.953], [1.889, 4.203, 22.959], [8.398, 4.208, 21.354], [0.293, 1.953, 14.745], [9.526, 6.073, 16.426], [8.398, 0.712, 21.354], [7.139, 0.708, 22.937], [9.643, 2.017, 17.1], [3.225, 0.471, 19.223], [8.43, 9.458, 23.304], [3.913, 4.3, 18.993], [2.173, 3.38, 18.312], [9.523, 0.771, 18.796], [3.146, 4.195, 21.375], [0.74, 9.455, 23.38], [4.555, 9.454, 21.845], [9.801, 9.369, 19.724], [1.891, 0.704, 22.955], [0.919, 6.025, 15.353], [0.426, 7.708, 21.559], [2.913, 6.194, 15.643], [5.991, 9.458, 23.367], [8.43, 5.961, 23.306], [9.881, 5.979, 19.71], [8.4, 7.705, 21.352], [9.116, 7.328, 14.88], [1.929, 6.115, 19.203], [5.669, 0.708, 21.552], [1.084, 2.276, 16.787], [6.165, 5.84, 16.963], [4.446, 0.841, 14.968], [4.409, 2.3, 19.654], [0.99, 2.636, 12.286], [2.79, 7.994, 16.734], [8.351, 2.684, 15.17], [2.932, 7.303, 13.942], [9.4, 8.957, 12.22], [7.276, 10.15, 12.621], [0.554, 0.484, 12.641], [3.086, 2.226, 13.334], [4.879, 4.134, 12.971], [0.548, 7.491, 13.626], [5.501, 7.603, 17.864], [9.83, 10.025, 17.17], [1.276, 0.825, 18.352], [3.238, 4.196, 15.132], [7.079, 8.55, 19.426], [5.142, 7.557, 13.449], [8.136, 9.027, 15.955]]}, "notes_on_the_results": {"known_limit": "Where our DFT code holds a lanthanide's 4f shell in the core, it uses pslibrary's PAW files with an added f projector. That projector was set by agreement with VASP, so a repeat in VASP isn't wholly independent. "}, "run_times": ["melt and quench of 2 cells with the learned potential PET-MAD, 64 runs (163 atoms): 2,033 to 6,012 s each on 4 vCPUs (AMD EPYC, Intel Xeon).", "r²SCAN relaxation in our DFT code, 127 runs (163 atoms): 137 to 803 s each on 16 vCPUs (AMD EPYC, Intel Xeon).", "HSE06 single point in our DFT code, 4 runs (163 atoms): 498 to 912 s each on 16 vCPUs (AMD EPYC, Intel Xeon)."]}